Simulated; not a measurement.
{"material": "amorphous SiO₂/largely crystalline HfO₂ with an oxide layer of 50% Ge and 50% Y", "family": "dipole layers between amorphous silica and largely crystalline hafnia", "design": {"dopant": "Y", "codopant": "Ge", "share": 50}, "added_cations_1e14_per_cm2": {"Ge": 3.63, "Y": 3.63}, "method": "Learned potentials made this structure. NEP89 quenched the two films, and PET-MAD relaxed them, and then, with every mass set to 25 u, melted the middle of the stack at 5000 K, held it at 3200 K for 4.5 ps, cooled it to 1400 K in 9 ps and then to 100 K, and relaxed it. r²SCAN at 500 eV (PAW, Γ point, dipole correction) then relaxed it for up to 12 steps, towards 0.12 eV/Å. Atoms tagged 0 stayed where the potentials put them, and those tagged 2 moved as one body. The undoped stacks' and crystalline oxides' values were calculated beforehand in the DFT code, with the same PAW files. A threshold shift is the vacuum step of a blank, which is the same stack with a layer of HfO₂, less this stack's.", "check_against_measurements": "This method missed its check: for six elements, differences between mean shifts were 0.32 V off, where 0.25 was allowed and predicting no change gives 0.44. That supports a large change's direction, and not its size. The other quantities are unchecked. No measured shift was compared for Ge. Measured with Y alone, in other stacks: −0.14 V for 0.1 nm of its oxide, and −0.22 V for 0.7 nm (Zheng et al., IEEE Transactions on Electron Devices, 2022).", "limits": "There is no silicon channel, gate metal or fixed charge, and the layer was put at the interface by hand. The potentials have no explicit long-range electrostatics. PET-MAD's energies favour large dipoles more than r²SCAN's do, so it probably exaggerates differences between layers. The slab's free faces can set its gap. The melt's height is fixed by an assumed volume for each oxide, which the added thickness mostly repeats.", "note": "This is one small glass. Its step scatters from glass to glass by 0.6 to 1.2 V, depending on the layer, so only the mean of many is a prediction. A state's shares are as the DFT code divides it among the atoms, and another division would give other shares.", "zero_of_the_shifts": "The blank only adds HfO₂ to HfO₂, which should shift nothing, yet its vacuum step lies 0.26 ± 0.05 V from that of the stack with no layer, for an unknown cause. So the zero of these shifts is unsure by about that much, and those from the blank were mostly more negative than the measured ones. This layer's mean shift is negative from the blank and positive from the stack with no layer, so the calculation doesn't show which way it moves a threshold.", "threshold_shift_of_all_cells_V": {"mean": -0.162, "standard_error": 0.073, "cells": 127, "mean_from_the_stack_with_no_layer": 0.098}, "r2SCAN": {"vacuum_step_hafnia_less_silica_eV": -1.732, "slab_gap_eV": 3.809, "highest_filled_state_shares": {"Si": 0.0, "O": 0.94, "Hf": 0.05, "Y": 0.0, "Ge": 0.0}, "lowest_empty_state_shares": {"Si": 0.0, "O": 0.4, "Hf": 0.58, "Y": 0.01, "Ge": 0.01}, "threshold_shift_V": 0.188, "largest_force_left_eV_per_angstrom": 0.09, "dopants": {"Ge": {"effective_coordination_number": 4.18, "oxygen_bond_angstrom": 1.778, "share_of_its_oxygens_on_Si": 0.12, "share_of_its_oxygens_on_Hf": 0.75}, "Y": {"effective_coordination_number": 4.78, "oxygen_bond_angstrom": 2.235, "share_of_its_oxygens_on_Si": 0.44, "share_of_its_oxygens_on_Hf": 0.5}}, "Si_O_Si_bridges": 44, "oxygens_on_one_Si": 8, "O_O_bonds": 0}, "structure_from_the_learned_potentials": {"cell_angstrom": [10.5, 10.5, 29.0], "elements": "Si O Si Si Si O O O O Si O O Si O O O O O Si O O Si O O Si Si O Si O Si O O O O Si O O Si O Si O O O Si Si O Si Si Si O Si O O O Si O O O O O O O O Si O O O O O Si O O Hf O Hf O O O O O O Hf O O O Hf Hf O Hf O O Hf Hf Hf O O Hf O Hf O O Hf Hf Hf O Hf O O O Hf O O Hf Hf Hf O O O O O O Hf O O Hf O O O O O O O O O O Hf O O Hf Hf O O O O Y O O Y Y O O O O Ge O O O O Ge O O O Ge Y O Ge", "tags": "0000100111000100000111001101100111011011100001101100001110011011110010002212121222122121222221112111211221222211221221211221112222211111121111111111111111111111111111", "positions_angstrom": [[8.664, 9.329, 6.243], [10.185, 8.838, 6.182], [7.684, 6.596, 6.096], [7.259, 2.282, 8.522], [7.143, 0.068, 13.01], [2.057, 10.131, 6.164], [5.978, 1.662, 7.728], [2.218, 5.916, 11.592], [3.516, 8.267, 12.008], [2.885, 2.449, 9.04], [9.453, 3.037, 5.249], [3.985, 9.291, 7.639], [4.941, 5.082, 6.269], [9.924, 10.002, 9.8], [10.035, 4.465, 7.498], [1.264, 8.725, 8.227], [8.048, 9.364, 7.763], [1.68, 3.224, 8.295], [7.469, 8.053, 8.562], [2.449, 2.252, 10.579], [3.477, 7.432, 9.577], [2.31, 0.951, 11.502], [6.226, 5.941, 5.753], [8.746, 0.332, 5.632], [5.357, 4.442, 9.265], [2.605, 7.37, 10.969], [8.416, 2.32, 7.406], [8.364, 10.217, 10.205], [4.257, 3.25, 9.219], [5.539, 1.998, 6.182], [4.389, 0.881, 5.912], [10.041, 6.135, 12.234], [1.107, 7.958, 10.658], [7.721, 1.082, 9.562], [3.386, 0.126, 6.953], [1.395, 1.338, 12.765], [0.431, 4.99, 9.929], [2.026, 5.938, 6.116], [8.177, 0.045, 11.787], [4.478, 9.557, 11.728], [6.851, 3.703, 9.129], [6.88, 1.986, 5.259], [7.811, 8.13, 5.494], [4.512, 8.522, 8.94], [0.859, 4.606, 8.412], [9.908, 7.422, 14.62], [1.222, 2.822, 13.481], [1.22, 8.806, 6.606], [0.704, 5.216, 11.526], [5.488, 5.195, 10.679], [9.922, 4.499, 5.869], [8.8, 5.603, 5.474], [1.813, 5.718, 7.717], [5.887, 7.891, 8.421], [9.122, 6.375, 13.576], [0.19, 2.621, 14.684], [5.849, 9.536, 12.657], [4.932, 5.23, 7.872], [3.539, 5.602, 5.65], [1.856, 10.312, 10.442], [0.649, 3.812, 12.295], [0.9, 5.006, 5.353], [4.88, 9.552, 10.159], [0.858, 9.263, 9.722], [7.766, 8.659, 10.05], [7.656, 6.982, 13.199], [4.967, 3.49, 5.958], [1.839, 7.519, 5.863], [5.561, 3.873, 14.343], [8.409, 1.913, 5.835], [7.998, 6.759, 7.71], [3.024, 1.074, 8.196], [6.241, 5.157, 22.225], [7.353, 3.408, 21.935], [4.762, 10.389, 19.639], [10.074, 10.405, 21.737], [6.218, 3.562, 18.305], [7.684, 1.658, 23.749], [5.992, 1.651, 20.019], [4.875, 1.655, 23.701], [10.073, 3.4, 21.733], [3.577, 10.405, 23.324], [5.969, 8.625, 20.139], [2.105, 10.404, 21.932], [7.355, 10.41, 21.935], [1.996, 8.781, 18.446], [0.99, 1.654, 22.214], [5.975, 5.264, 20.075], [0.991, 8.655, 22.217], [2.433, 8.656, 23.747], [2.432, 1.657, 23.74], [8.829, 3.405, 23.322], [0.991, 5.154, 22.215], [9.986, 3.385, 19.616], [8.79, 0.266, 17.6], [8.729, 8.676, 19.442], [6.242, 8.659, 22.223], [3.456, 5.052, 19.729], [9.644, 6.786, 19.748], [8.018, 6.458, 18.404], [4.825, 10.408, 21.741], [4.362, 6.916, 19.626], [2.178, 4.921, 18.023], [8.828, 10.407, 23.324], [7.686, 5.156, 23.751], [2.081, 1.63, 18.227], [10.127, 1.656, 23.693], [4.876, 5.156, 23.7], [2.103, 6.905, 21.933], [6.239, 1.658, 22.224], [7.792, 9.862, 14.292], [5.216, 1.524, 16.149], [3.578, 6.904, 23.325], [3.575, 3.405, 23.324], [9.784, 10.484, 19.512], [10.072, 6.904, 21.733], [4.875, 8.654, 23.697], [2.592, 6.921, 18.312], [2.432, 5.155, 23.746], [0.757, 3.222, 17.948], [3.424, 8.76, 19.914], [8.831, 6.905, 23.325], [7.685, 8.661, 23.751], [0.705, 1.7, 20.072], [4.609, 3.327, 19.606], [3.458, 1.506, 19.785], [4.824, 6.905, 21.74], [10.127, 5.153, 23.69], [4.824, 3.405, 21.742], [2.104, 3.407, 21.928], [10.127, 8.65, 23.693], [3.736, 0.434, 12.1], [0.661, 8.461, 19.967], [8.654, 1.703, 19.661], [7.597, 8.346, 16.366], [6.996, 8.379, 18.277], [0.622, 5.263, 19.78], [7.353, 6.908, 21.94], [7.293, 1.661, 18.106], [3.546, 5.14, 14.608], [0.813, 10.462, 18.234], [3.338, 3.216, 18.039], [8.646, 4.982, 20.255], [0.808, 8.39, 16.619], [6.12, 8.192, 14.675], [6.246, 10.37, 18.188], [8.64, 3.757, 18.076], [9.295, 9.533, 15.856], [6.347, 5.248, 12.707], [6.591, 1.54, 13.418], [2.62, 3.522, 13.924], [4.458, 9.449, 15.29], [0.486, 5.568, 16.694], [6.218, 2.378, 14.961], [5.409, 7.237, 17.999], [8.773, 4.988, 14.33], [7.638, 2.408, 16.022], [3.4, 5.183, 16.482], [0.846, 6.927, 15.628], [2.067, 6.525, 14.496], [2.405, 1.201, 16.209], [3.525, 10.225, 17.876], [3.894, 0.314, 16.143], [9.562, 3.801, 15.981], [5.005, 6.399, 13.878], [7.366, 4.862, 18.949]]}, "structure_after_r2SCAN": {"cell_angstrom": [10.5, 10.5, 29.0], "elements": "Si O Si Si Si O O O O Si O O Si O O O O O Si O O Si O O Si Si O Si O Si O O O O Si O O Si O Si O O O Si Si O Si Si Si O Si O O O Si O O O O O O O O Si O O O O O Si O O Hf O Hf O O O O O O Hf O O O Hf Hf O Hf O O Hf Hf Hf O O Hf O Hf O O Hf Hf Hf O Hf O O O Hf O O Hf Hf Hf O O O O O O Hf O O Hf O O O O O O O O O O Hf O O Hf Hf O O O O Y O O Y Y O O O O Ge O O O O Ge O O O Ge Y O Ge", "tags": "0000100111000100000111001101100111011011100001101100001110011011110010002212121222122121222221112111211221222211221221211221112222211111121111111111111111111111111111", "positions_angstrom": [[8.664, 9.329, 6.243], [10.185, 8.838, 6.182], [7.684, 6.596, 6.096], [7.259, 2.282, 8.522], [7.11, -0.075, 12.922], [2.057, 10.131, 6.164], [5.978, 1.662, 7.728], [2.194, 5.848, 11.514], [3.481, 8.204, 11.986], [2.883, 2.442, 9.031], [9.453, 3.037, 5.249], [3.985, 9.291, 7.639], [4.941, 5.082, 6.269], [9.947, 10.011, 9.783], [10.035, 4.465, 7.498], [1.264, 8.725, 8.227], [8.048, 9.364, 7.763], [1.68, 3.224, 8.295], [7.469, 8.053, 8.562], [2.48, 2.215, 10.575], [3.479, 7.412, 9.553], [2.292, 0.89, 11.449], [6.226, 5.941, 5.753], [8.746, 0.332, 5.632], [5.342, 4.421, 9.243], [2.586, 7.317, 10.927], [8.416, 2.32, 7.406], [8.386, 10.209, 10.176], [4.262, 3.223, 9.18], [5.539, 1.998, 6.182], [4.389, 0.881, 5.912], [9.966, 6.044, 12.112], [1.09, 7.928, 10.647], [7.728, 1.08, 9.56], [3.386, 0.126, 6.953], [1.224, 1.207, 12.6], [0.383, 4.969, 9.894], [2.026, 5.938, 6.116], [8.208, -0.01, 11.765], [4.416, 9.51, 11.704], [6.847, 3.704, 9.119], [6.88, 1.986, 5.259], [7.811, 8.13, 5.494], [4.512, 8.522, 8.94], [0.859, 4.606, 8.412], [9.688, 7.059, 14.516], [1.113, 2.672, 13.347], [1.22, 8.806, 6.606], [0.679, 5.159, 11.475], [5.432, 5.14, 10.667], [9.922, 4.499, 5.869], [8.8, 5.603, 5.474], [1.813, 5.718, 7.717], [5.887, 7.891, 8.421], [8.927, 6.155, 13.358], [0.054, 2.509, 14.526], [5.826, 9.411, 12.541], [4.932, 5.23, 7.872], [3.539, 5.602, 5.65], [1.917, 10.253, 10.371], [0.6, 3.746, 12.216], [0.9, 5.006, 5.353], [4.826, 9.572, 10.143], [0.859, 9.236, 9.711], [7.791, 8.648, 10.039], [7.505, 6.824, 12.969], [4.967, 3.49, 5.958], [1.839, 7.519, 5.863], [5.366, 3.611, 14.275], [8.409, 1.913, 5.835], [7.998, 6.759, 7.71], [3.024, 1.074, 8.196], [5.973, 4.704, 21.93], [7.085, 2.954, 21.639], [4.512, 9.944, 19.337], [9.806, 9.952, 21.442], [5.971, 3.126, 18.034], [7.416, 1.205, 23.453], [5.734, 1.201, 19.723], [4.607, 1.201, 23.405], [9.805, 2.947, 21.437], [3.309, 9.951, 23.028], [5.722, 8.176, 19.848], [1.837, 9.95, 21.636], [7.086, 9.956, 21.64], [1.766, 8.363, 18.194], [0.721, 1.201, 21.918], [5.719, 4.835, 19.787], [0.723, 8.201, 21.921], [2.165, 8.202, 23.451], [2.164, 1.204, 23.444], [8.561, 2.951, 23.026], [0.723, 4.7, 21.919], [9.723, 2.941, 19.34], [8.549, -0.138, 17.372], [8.486, 8.224, 19.143], [5.974, 8.205, 21.928], [3.203, 4.592, 19.463], [9.394, 6.34, 19.459], [7.766, 6.009, 18.101], [4.557, 9.954, 21.445], [4.101, 6.475, 19.342], [1.914, 4.488, 17.783], [8.56, 9.954, 23.028], [7.418, 4.702, 23.455], [1.814, 1.21, 17.925], [9.859, 1.202, 23.398], [4.607, 4.703, 23.404], [1.835, 6.451, 21.637], [5.971, 1.204, 21.928], [7.709, 9.693, 14.204], [4.962, 1.137, 15.918], [3.31, 6.45, 23.029], [3.307, 2.951, 23.028], [9.542, 10.049, 19.242], [9.804, 6.45, 21.438], [4.607, 8.201, 23.401], [2.316, 6.489, 18.115], [2.164, 4.701, 23.45], [0.5, 2.801, 17.69], [3.189, 8.339, 19.646], [8.563, 6.452, 23.029], [7.417, 8.208, 23.455], [0.446, 1.246, 19.782], [4.346, 2.88, 19.307], [3.201, 1.057, 19.477], [4.556, 6.452, 21.444], [9.859, 4.7, 23.394], [4.556, 2.952, 21.446], [1.836, 2.953, 21.633], [9.859, 8.197, 23.397], [3.678, 0.374, 12.141], [0.401, 8.041, 19.696], [8.395, 1.276, 19.412], [7.39, 7.957, 16.11], [6.745, 7.922, 17.996], [0.367, 4.82, 19.513], [7.085, 6.455, 21.645], [7.042, 1.212, 17.858], [3.449, 4.854, 14.452], [0.553, 10.022, 17.942], [3.082, 2.784, 17.741], [8.383, 4.562, 19.999], [0.686, 7.994, 16.375], [5.97, 7.951, 14.414], [6.004, 9.919, 17.897], [8.406, 3.362, 17.825], [9.154, 9.122, 15.7], [6.296, 4.958, 12.652], [6.476, 1.378, 13.255], [2.573, 3.217, 13.77], [4.219, 9.107, 14.958], [0.228, 5.199, 16.475], [5.97, 2.073, 14.811], [5.147, 6.796, 17.716], [8.459, 4.707, 13.956], [7.4, 2.056, 15.837], [3.172, 4.853, 16.303], [0.678, 6.529, 15.41], [1.864, 6.131, 14.25], [2.128, 0.784, 15.912], [3.287, 9.793, 17.568], [3.633, -0.075, 15.851], [9.228, 3.534, 15.711], [4.92, 6.119, 13.778], [7.111, 4.428, 18.678]]}, "run_times": ["melt and quench of 2 cells with the learned potential PET-MAD, 64 runs (166 atoms): 2,985 to 5,822 s each on 4 vCPUs (AMD EPYC, Intel Xeon).", "r²SCAN relaxation, 128 runs (166 atoms): 103 to 894 s each on 16 vCPUs (AMD EPYC, Intel Xeon).", "HSE06 single point, 4 runs (166 atoms): 470 to 863 s each on 16 vCPUs (AMD EPYC, Intel Xeon)."]}